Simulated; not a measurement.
{"series": "Scattering at Cr3Si(100), ending in Cr and Si, with about 8 annealed adsorbed atoms on each nm²", "what_changes": "the element", "about": "These values are gathered from the members' own records, and the series may have further members that aren't given here. A pair of members is compared in the methods that have both. The methods disagree on it if two put it in opposite orders, each by more than any stated margin, and it's otherwise too close to tell if one is within that margin. Signs are counted likewise. A percentage is null where the mean size is within the margin. Agreement between methods doesn't show that they're right.", "quantities": [{"quantity": "drift_lost", "methods_and_checks": ["Plane-wave PAW DFT in the DFT code gave the probabilities with which the face reflects each Bloch state at the Fermi level of a half-infinite crystal into each other one. Boltzmann's equation then gave what that costs a current along the face, with the crystal's own band velocities and one mean free path for all states. Nothing is fitted. Structures were relaxed in r²SCAN (with rVV10 under a sheet), in cells about 1 nm wide, but for steps and ordered layers. A learned potential first relaxed any defects and roughness, and annealed or melted any cover that was laid at random, which may have ordered. All methods share those structures. Faces and their endings were chosen by their geometry, and not by their energies. drift_lost is 0 for a face that keeps every electron's velocity along it, and 1 for a diffuse one, and it passes 1 where electrons are turned back. One minus it is the specularity that gives a thick film the same resistivity under Fuchs' boundary condition on this crystal's own Fermi surface. That isn't the one that the free-electron formula would fit, nor the share that keeps its wavevector. The added resistivity times the thickness is for one such face on a film that is much thicker than the mean free path, and doesn't depend on that path. Both are means over the current's directions in the face, unless one is named. A point defect's cross-section is the rise in drift_lost over the flat bare face's, times the area for each defect. The atoms are frozen. Left out are roughness on scales beyond the cell, any conduction by surface states or by a covering layer itself, collisions while an electron lingers at the face, and a thin film's own quantised bands. This method missed its lab check. The main method differed from 14 measured rises in resistivity of thin single-crystal films, of 6 elemental metals, by a factor of 1.8 on average (all too low), with a guessed roughness or cover and the other face diffuse. In the one magnet it was over fourfold too low. It differed from 12 measured effects of covering or roughening a face by a factor of 2.0 on average, and on differences between one metal's covers did hardly better than predicting none. Nearly all of those measurements are from one laboratory. No compound has a firm check. Earlier calculations of scattering at faces missed too. For adsorbates in eight small cells, a cutoff of 570 eV, a thicker slab and a denser self-consistent mesh each moved drift_lost by at most 1.5%, four times the summed k-points by at most 3% (but one bare face's by 7%), and a deeper and finer relaxation by at most 6%. Cells 1.5 times as wide moved it by at most 3% for four rough faces and by +13% for an oxidised one, and raised four lone adsorbates' cross-sections by 0 to 23%. A smearing of 0.2 eV can itself change a face's reflections. Quantum wave packets, in tight-binding models fitted to DFT, were run on wide unrelaxed films 4 to 10 nm thick, with a lifetime of 15 fs. Their rise over the bulk's resistivity was the following multiple of this model's for the same finite film: 1.07 to 1.4 for rough Cu(111) and Cu(100), 1.4 to 1.6 for rough Rh(111), 1.6 to 2.4 for rough Mo(100), 0.8 to 0.9 for flat Cu(111), 1.2 to 1.3 for flat Rh(111), and 1.6 to 1.9 for flat Mo(100). On flat Cu(100) they gave a rise of 2 to 4%, where this model gives under 0.5%."], "members": [{"member": "flat and bare"}, {"member": "about 8 O atoms on each nm², laid at random and annealed"}]}]}